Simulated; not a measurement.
{"material": "SnS on PtS₂", "family": "stacked monolayers of unlike semiconductors", "design": {"first": "PtS2", "second": "SnS"}, "what": "The band offsets of one monolayer on another. The barrier for an electron is the second sheet's conduction edge less the first's, and for a hole the first's valence edge less the second's. Where a sheet's two faces are of different elements, the one named last faces the other sheet. A polar sheet's free structure may be given either way up. No sheet's stability was tested. Structures are Cartesian, in Å.", "method": "Each free sheet is relaxed in r²SCAN+rVV10 within its structure type, after a rough relaxation in PBEsol. Its band edges against the vacuum are HSE06's, with r²SCAN's shift by spin–orbit coupling. A slightly strained common cell, relaxed in r²SCAN+rVV10, adds the dipole that joining makes. It stands for a twisted or incommensurate stack, on which the spacing and binding depend. The sheets' mixing of states and screening of each other are left out, as are excitons, and an alloy is one ordered cell. All is in VASP, without spin polarisation.", "check_against_measurements": {"summary": "No barrier for electrons was scored against a measurement in this family. Five between dichalcogenides of Mo, W or Pt were missed by 0.07 eV on average (Baranowski 2017, Li 2021, Catanzaro 2023, Zhao 2024, Zhang 2025). The one that was found for another sheet, from MoS₂ into BN, is converted from two measurements for holes that disagree (Xing 2020, Huberich 2026), and the calculation is 1.3 eV under their mean. The barrier for holes failed its check, mostly through doubtful measurements that it missed by up to 2.8 eV, as from WSe₂ into SnS₂ (Zribi 2019). It was 0.4 to 0.5 eV too small into BN from three dichalcogenides (Ulstrup 2019, Sushko 2020, Magorrian 2022), and 0.4 too large from MoSe₂ into PbI₂ (Xiao 2020). From WS₂ into GaS it is 0.97 eV, against 0.58 for stoichiometric GaS and 0.92 for a sulphur-poor film (Lu 2021). The least change below is a guess from those misses. No binding energy was checked.", "properties": {"barrier for electrons": {"bar": "unchecked", "least_change_taken_as_resolved": "0.6 eV"}}, "failed": {"barrier for holes": "an error in a change of 1.12 eV, against a bar of 0.35 and 1.07 for predicting no change, mostly through three doubtful measurements among nine"}}, "first": {"name": "PtS2", "formula": "PtS2", "structure_type": "octahedra, like CdI₂", "edges_against_the_facing_vacuum_eV": {"r2SCAN": {"valence": -6.638, "conduction": -4.574}, "HSE06": {"valence": -7.033, "conduction": -4.344}, "HSE06_with_spin_orbit_shift": {"valence": -6.944, "conduction": -4.323}}, "edges_in_this_cell's_zone": ["0.49 Å⁻¹ from Γ", "0.46 Å⁻¹ from Γ"], "gap_eV": 2.621, "least_direct_gap_eV": 2.742, "vacuum_rise_from_far_to_facing_side_eV": -0.0, "before_relaxing": {"symbols": ["S", "Pt", "S"], "cell": [[3.4463, 0.0, 0.0], [-1.72315, 2.984583, 0.0], [0.0, 0.0, 16.719636]], "positions": [[-0.0, 1.989722, 7.0], [0.0, 0.0, 8.359818], [1.72315, 0.994861, 9.719636]]}, "relaxed": {"symbols": ["S", "Pt", "S"], "cell": [[3.526141, 0.0, 0.0], [-1.76307, 3.053728, 0.0], [0.0, 0.0, 16.491463]], "positions": [[-0.0, 2.035818, 7.0], [-0.0, 0.0, 8.245732], [1.76307, 1.017909, 9.491463]]}}, "second": {"name": "SnS", "formula": "SnS", "structure_type": "puckered, like black phosphorus", "edges_against_the_facing_vacuum_eV": {"r2SCAN": {"valence": -4.925, "conduction": -3.03}, "HSE06": {"valence": -5.128, "conduction": -2.912}, "HSE06_with_spin_orbit_shift": {"valence": -5.123, "conduction": -2.997}}, "edges_in_this_cell's_zone": ["0.56 Å⁻¹ from Γ", "0.66 Å⁻¹ from Γ"], "gap_eV": 2.126, "least_direct_gap_eV": 2.324, "vacuum_rise_from_far_to_facing_side_eV": -0.0, "before_relaxing": {"symbols": ["Sn", "S", "Sn", "S"], "cell": [[4.026, 0.0, 0.0], [0.0, 4.4408, 0.0], [0.0, 0.0, 16.5864]], "positions": [[0.0, 0.177632, 9.5864], [2.013, 2.042768, 9.5864], [2.013, 2.398032, 7.0], [0.0, -0.177632, 7.0]]}, "relaxed": {"symbols": ["Sn", "S", "Sn", "S"], "cell": [[3.966142, 0.0, 0.0], [0.0, 4.347258, 0.0], [0.0, 0.0, 16.953471]], "positions": [[0.0, 0.215361, 9.953471], [1.983071, 1.958268, 9.53263], [1.983071, 2.38899, 7.0], [0.0, 4.131897, 7.420841]]}}, "alignment": "type II, with electrons in PtS₂ and holes in SnS, 1.20 eV apart", "barriers_from_first_into_second_eV": {"electron": 0.923, "hole": -1.418}, "stack": {"principal_strains": [[0.0144, -0.0047], [0.0047, -0.0138]], "spacing_A": 3.184, "rigid_binding_meV_per_A2": 19.74, "rise_of_second_sheet_by_the_dipole_eV": -0.403, "before_relaxing": {"symbols": ["S", "Pt", "S", "S", "Pt", "S", "S", "Pt", "S", "S", "Pt", "S", "S", "Pt", "S", "S", "Pt", "S", "S", "Pt", "S", "S", "Pt", "S", "S", "Pt", "S", "S", "Pt", "S", "S", "Pt", "S", "Sn", "S", "Sn", "S", "Sn", "S", "Sn", "S", "Sn", "S", "Sn", "S", "Sn", "S", "Sn", "S", "Sn", "S", "Sn", "S", "Sn", "S", "Sn", "S", "Sn", "S", "Sn", "S"], "cell": [[9.443532, 0.0, 0.0], [0.826513, 12.663781, 0.0], [0.0, 0.0, 23.323934]], "positions": [[6.846697, 8.442521, 7.0], [7.544261, 10.361275, 8.245732], [5.516043, 9.977524, 9.491463], [7.479787, 4.988763, 7.0], [8.177351, 6.907517, 8.245732], [6.149133, 6.523766, 9.491463], [8.112878, 1.535004, 7.0], [8.810442, 3.453758, 8.245732], [6.782223, 3.070008, 9.491463], [3.487823, 9.593774, 7.0], [4.185387, 11.512528, 8.245732], [2.157168, 11.128777, 9.491463], [4.120913, 6.140015, 7.0], [4.818477, 8.058769, 8.245732], [2.790259, 7.675019, 9.491463], [4.754004, 2.686257, 7.0], [5.451568, 4.605011, 8.245732], [3.423349, 4.22126, 9.491463], [6.213607, 11.896279, 7.0], [6.084658, 1.151253, 8.245732], [4.056439, 0.767502, 9.491463], [0.762039, 7.291268, 7.0], [1.459603, 9.210022, 8.245732], [8.874917, 8.826271, 9.491463], [1.39513, 3.83751, 7.0], [2.092693, 5.756264, 8.245732], [9.508007, 5.372513, 9.491463], [2.02822, 0.383751, 7.0], [2.725784, 2.302506, 8.245732], [0.697565, 1.918755, 9.491463], [9.572481, 10.745026, 7.0], [0.0, 0.0, 8.245732], [8.241826, 12.28003, 9.491463], [5.260316, 10.935047, 13.370463], [6.042985, 8.400624, 13.791304], [6.432282, 8.221379, 16.323934], [8.800174, 9.30518, 15.903093], [9.189471, 9.125935, 13.370463], [9.97214, 6.591513, 13.791304], [0.917905, 6.412268, 16.323934], [3.285797, 7.496069, 15.903093], [3.675093, 7.316824, 13.370463], [4.457763, 4.782401, 13.791304], [4.84706, 4.603156, 16.323934], [7.214951, 5.686957, 15.903093], [7.604248, 5.507712, 13.370463], [8.386918, 2.97329, 13.791304], [8.776214, 2.794045, 16.323934], [1.700574, 3.877846, 15.903093], [2.089871, 3.698601, 13.370463], [2.87254, 1.164178, 13.791304], [3.261837, 0.984933, 16.323934], [5.629729, 2.068734, 15.903093], [6.019026, 1.889489, 13.370463], [7.628208, 12.018847, 13.791304], [8.017505, 11.839602, 16.323934], [9.558884, 0.259622, 15.903093], [1.331161, 12.744158, 13.370463], [2.113831, 10.209736, 13.791304], [2.503127, 10.030491, 16.323934], [4.871019, 11.114292, 15.903093]]}, "relaxed": {"symbols": ["S", "Pt", "S", "S", "Pt", "S", "S", "Pt", "S", "S", "Pt", "S", "S", "Pt", "S", "S", "Pt", "S", "S", "Pt", "S", "S", "Pt", "S", "S", "Pt", "S", "S", "Pt", "S", "S", "Pt", "S", "Sn", "S", "Sn", "S", "Sn", "S", "Sn", "S", "Sn", "S", "Sn", "S", "Sn", "S", "Sn", "S", "Sn", "S", "Sn", "S", "Sn", "S", "Sn", "S", "Sn", "S", "Sn", "S"], "cell": [[9.443532, 0.0, 0.0], [0.826513, 12.663781, 0.0], [0.0, 0.0, 22.639523]], "positions": [[6.834401, 8.445939, 7.009433], [7.544364, 10.366106, 8.249715], [5.52846, 9.961946, 9.485117], [7.466024, 4.971435, 7.008592], [8.173915, 6.89727, 8.242643], [6.149799, 6.528058, 9.490662], [8.103035, 1.54233, 7.021618], [8.813555, 3.454833, 8.262465], [6.802295, 3.074191, 9.500481], [3.47229, 9.610318, 7.000001], [4.187619, 11.51585, 8.262419], [2.164035, 11.128528, 9.490764], [4.104823, 6.125556, 7.012718], [4.81499, 8.056201, 8.235041], [2.78851, 7.685893, 9.470106], [4.74057, 2.684796, 7.026529], [5.451498, 4.602258, 8.258908], [3.43978, 4.222184, 9.504677], [6.200448, 11.904442, 7.023504], [6.087511, 1.15304, 8.264064], [4.078622, 0.761601, 9.515325], [0.752304, 7.281272, 7.010379], [1.456969, 9.216531, 8.228468], [8.888081, 8.812796, 9.461918], [1.387826, 3.830568, 7.024083], [2.09023, 5.750151, 8.259948], [9.513563, 5.371022, 9.504444], [2.024977, 0.389636, 7.029705], [2.728536, 2.301742, 8.27281], [0.711788, 1.918112, 9.510317], [9.549115, 10.764467, 7.0], [0.001299, 0.005403, 8.256263], [8.261569, 12.281649, 9.499687], [5.233629, 10.945413, 12.684142], [6.084941, 8.42776, 13.044429], [6.413049, 8.212727, 15.607661], [8.818863, 9.317579, 15.292684], [9.165839, 9.149597, 12.737127], [0.556194, 6.615464, 13.044851], [0.892417, 6.404104, 15.609014], [3.301372, 7.498831, 15.255901], [3.682981, 7.29686, 12.709559], [4.488386, 4.769286, 13.059174], [4.833519, 4.591204, 15.611734], [7.230125, 5.702338, 15.194169], [7.610539, 5.483992, 12.642913], [8.40312, 2.969211, 13.049461], [8.759266, 2.777011, 15.609171], [1.706325, 3.895494, 15.204018], [2.06007, 3.692272, 12.651078], [2.870257, 1.183628, 13.057189], [3.237168, 0.979151, 15.617126], [5.641771, 2.080232, 15.218961], [5.985561, 1.868335, 12.669891], [7.647452, 12.021702, 13.090397], [7.995221, 11.833972, 15.639523], [0.127038, 0.267167, 15.206036], [0.479717, 0.051786, 12.65302], [2.158042, 10.203387, 13.076271], [2.485289, 10.021924, 15.62672], [4.886835, 11.133088, 15.242732]]}}, "run_times": ["r²SCAN+rVV10 relaxation of a free sheet in VASP, on 9×9 k-points (3 atoms): 196 s on 16 vCPUs (Intel Xeon).", "r²SCAN and HSE06 bands of a free sheet in VASP, on 18×18 k-points (3 atoms): 285 s on 16 vCPUs (AMD EPYC).", "r²SCAN bands of a free sheet with spin–orbit coupling in VASP, on 36×36 k-points, 2 runs (3 to 4 atoms): 313 to 2,094 s each on 16 vCPUs (AMD EPYC).", "r²SCAN+rVV10 relaxation of a free sheet in VASP, on 8×8 k-points (4 atoms): 1,563 s on 16 vCPUs (AMD EPYC).", "r²SCAN and HSE06 bands of a free sheet in VASP, on 12×12 k-points (4 atoms): 526 s on 16 vCPUs (AMD EPYC).", "r²SCAN+rVV10 search for the stack's spacing in VASP, on 3×2 k-points (61 atoms): 3,006 s on 60 vCPUs (AMD EPYC).", "r²SCAN+rVV10 relaxation of the stack in VASP, on 3×2 k-points, 2 runs (61 atoms): 1,040 to 1,644 s each on 60 vCPUs (AMD EPYC).", "r²SCAN+rVV10 energy and dipole of the stack in VASP, on 3×2 k-points (61 atoms): 443 s on 60 vCPUs (AMD EPYC).", "r²SCAN+rVV10 energy and dipole of the stack's lower sheet in VASP, on 3×2 k-points (33 atoms): 294 s on 60 vCPUs (AMD EPYC).", "r²SCAN+rVV10 energy and dipole of the stack's upper sheet in VASP, on 3×2 k-points (28 atoms): 480 s on 60 vCPUs (AMD EPYC)."]}